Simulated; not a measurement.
{"formula": "CaAcAgTe3", "space_group": "P2_1/m", "property": "point defect", "of": {"defect": "Ca on Ac's site"}, "method": {"name": "HSE06 supercell at one k-point, with the atoms held where r²SCAN+rVV10 left them after a search in PBEsol, and corrected for its size", "program": "VASP 6.6.1, with our DFT code for the band gap and the permittivities, and pydefect 0.10.1 for the correction", "known_error": "This sort of defect wasn't checked systematically, but donors' levels deeper than 0.1 eV were 0.3 eV from measured ones on average, and anion vacancies' 0.5 eV."}, "notes": ["Charges from +1 to −1 were calculated, in a supercell of 48 atoms whose images lie 11.8 Å apart. There, at one mean-value k-point, away from Γ, VASP relaxed eight defect structures with PBEsol, and then, with r²SCAN+rVV10, the best at each charge that the defect held. A relaxation stops, often at its first step in the second functional, once it is predicted to gain under 4 meV more in the first or 8 meV in the second, and that gain is counted. One that runs out of steps may have up to 50 meV left. The size correction (after Kumagai and Oba) uses a static permittivity of 12.0 to 15.8 by axis.", "Only the nearest neighbours are listed, so longer bonds may be left out.", "A shallow level's depth isn't the hybrid's own, since the model takes its mass and permittivity from the study in r²SCAN.", "The remaining notes are on the crystal's structure and ground state.", "r²SCAN+rVV10 puts Cu's and Ag's filled d levels too high, so such a compound's gap is typically 0.6 to 1.1 eV too narrow, and can close.", "With spin–orbit coupling a gap in r²SCAN+rVV10 is usually too narrow, so it needn't be nearer the real one than the gap without."], "caution": "Some of these results are doubtful; see the notes after them.", "structure": {"cell": {"a": 9.079, "b": 4.47, "c": 9.881, "beta": 103.24}, "sites": [["Ag", "2e", 0.0786, 0.25, 0.0779], ["Ca", "2e", 0.6677, 0.25, 0.6609], ["Ac", "2e", 0.1873, 0.25, 0.7414], ["Te", "2e", 0.093, 0.25, 0.3696], ["Te", "2e", 0.5739, 0.25, 0.3353], ["Te", "2e", 0.7505, 0.25, 0.9899]], "relaxed_in": "r²SCAN+rVV10", "starting_structure": "a calculated one from the Alexandria database"}, "values": {"host_band_gap_eV": 1.48, "stable_charges": [0, -1], "transition_levels": [{"charges": "0/-1", "above_valence_band_eV": 0.04, "below_conduction_band_eV": 1.44, "kind": "shallow acceptor"}]}, "ground_state": {"method": "r²SCAN+rVV10", "program": "our DFT code", "energy_above_hull_meV_per_atom": 21, "magnetic_order": "none"}, "notes_on_the_results": {"notes": ["VASP then ran HSE06 on two of the defect's structures and on the perfect cell, with the atoms held. Those are the states that were stable in r²SCAN or might become so, and the hybrid hasn't tested any other charge. The valence-band top is the perfect cell's highest level, moved by r²SCAN's step from its k-point to the true top, and the gap of 1.5 eV is HSE06's by our DFT code. These values leave out spin–orbit coupling, which narrows the ground state's gap by 0.21 eV.", "As the Fermi level rises through the gap, the defect's charge goes from 0 to −1. (0/−1) is shallow: no deeper state of its hole was found, and a hydrogen-like model with a calculated band mass of 0.54 free-electron masses binds it by roughly 0.037 eV. No positive state was found to be stable in the gap.", "Counting from the valence-band top, the study from r²SCAN+rVV10's energies, in the same gap, has (0/−1) shallow, about 0.037 eV from the valence-band top by a hydrogen-like model.", "At a charge of −1, it has 7 Te at 3.26 to 3.52 Å and 3 Ag at 3.74 to 4.07 Å, where Ac had 7 Te at 3.32 to 3.58 Å and 3 Ag at 3.68 to 4.00 Å.", "In HSE06 some of the charge is in a band at a charge of 0, so that state is left out.", "These further numbers aren't settled. A state at a charge of 0 isn't counted, since some of the charge is in a band. If it is counted, then by HSE06's own states, at 0 and −1, (0/−1) lies 0.04 eV above the valence-band top. The energy of so spread a hole depends on the cell. At its one k-point, the perfect crystal's highest filled level lies 0.22 eV below the valence-band top, and the hole gains up to 0.08 eV by exchange with itself."]}, "run_times": {"this_property": ["Our DFT code, r²SCAN single point, 2 runs (12 atoms): 26 s (30 k-points) and 66 s (100 k-points) on 4 vCPUs (Intel Xeon).", "Our DFT code, r²SCAN single point with band energies (12 atoms, 30 k-points, bands at 68 k-points): 12 s on 16 vCPUs (AMD EPYC).", "Our DFT code, r²SCAN single point with band energies, 3 runs (12 atoms): from 30 s (30 k-points, bands at 20 k-points) to 34 s (48 k-points, bands at 4 k-points) on 4 vCPUs (Intel Xeon), summing to 98 s.", "Our DFT code, HSE06 single point with band energies (12 atoms, 30 k-points, bands at 3 k-points): 2.8 min on 32 vCPUs (Intel Xeon).", "Our DFT code, r²SCAN DFPT Γ-point phonons, permittivity and Born charges with their ground state (12 atoms, 72 k-points, 192-point k-mesh for the field's response in a reduced basis): 14 min on 16 vCPUs (AMD EPYC).", "pydefect, finite-size charge corrections, 8 runs: 2 to 4 s each on 4 vCPUs (Intel Xeon), summing to 22 s.", "Its runs, timed or not, include those on the perfect crystal, and the semilocal search for the defect's structures."]}}